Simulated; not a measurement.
{"formula": "SmBr3", "space_group": "Cmcm", "property": "phonon spectrum", "method": {"name": "harmonic phonons by finite displacements in r²SCAN+rVV10", "program": "Our DFT code for the forces and phonopy 4.13 for the interpolation, with our own scripts for the force constants and sums", "known_error": "In our tests of r²SCAN on insulators without moments, the highest optical frequency at Γ, without any longitudinal shift, was typically 1.3% from the measured one (91 crystals) and the entropy at 298 K 1.2% (62), with nine in ten within about 6 and 4%, but one soft polar mode was 30% too low."}, "notes": ["The force constants are from frozen waves at 12 distinct wavevectors, on a superlattice that is at least 16 Å across.", "The LO–TO splitting is from Born charges and ε∞ found by perturbation theory in our DFT code with r²SCAN.", "The optical frequencies at Γ are without the shift of the longitudinal modes.", "The sums over the modes are given whether or not the crystal survives to each temperature, and leave out anharmonicity and thermal expansion.", "The sums also lack the part of the 4f electrons that are held in the core.", "An instability between the calculated wavevectors could be missed, as could a weak one to a uniform strain.", "The Debye temperature is that of a Debye spectrum with the same mean frequency, and can lie far from the usual one, which rests on the sound waves.", "The dispersion's lines are in the reciprocal axes of the conventional cell, and run from Γ up to the wave that doubles the primitive cell. A point with * is interpolated, which is least sure for the lowest branches, and can make a real mode imaginary. At ζ = 0 the longitudinal modes have their shift for that direction.", "Wavevectors q are in the reciprocal axes of the conventional cell. After ≡ comes the shortest equivalent one.", "Our tests of these vibrations against measurement had no crystal with a partly filled 4f shell in the core.", "The remaining notes are on the crystal's structure and ground state.", "Only estimates put some other structures of this formula higher, so one may still be lower. They rest partly on a stored DFT result in VASP's r²SCAN+rVV10, shifted by a fit to the scale of our DFT code's r²SCAN+rVV10, and partly on a structure that a learned potential relaxed, and DFT didn't.", "Sm is calculated as trivalent, with its 4f electrons held in the core, so their moment and levels are left out. Its PAW file is pslibrary's, regenerated with an added f projector that was set by agreement with VASP.", "Sm's empty 4f level may really lie below the conduction band, and narrow the gap.", "The gap in r²SCAN+rVV10 is usually too narrow, unless a real 4f level lies inside it."], "values": {"has_imaginary_modes": false, "highest_frequency_cm-1": 198, "optical_frequencies_at_gamma_cm-1": [55, 66, 68, 77, 88, 93, 94, 112, 118, 118, 120, 124, 132, 139, 143, 146, 159, 167, 171, 172, 177], "highest_longitudinal_frequency_at_gamma_cm-1": 198, "frequencies_at_zone_boundary_cm-1": {"q = (1, 0, 0) ≡ (0, 1, 0)": [20, 25, 39, 56, 66, 68, 74, 88, 89, 96, 108, 112, 116, 118, 120, 133, 136, 146, 149, 162, 163, 173, 178, 198], "q = (0, 0, 1/2)": [27, 27, 39, 39, 62, 62, 88, 88, 105, 105, 106, 106, 117, 117, 135, 135, 139, 139, 161, 161, 172, 172, 181, 181], "q = (1, 0, 1/2) ≡ (0, 1, 1/2)": [39, 39, 45, 45, 64, 64, 84, 84, 101, 101, 105, 105, 113, 113, 133, 133, 141, 141, 154, 154, 174, 174, 186, 186], "q = (1/2, 1/2, 1/2)": [52, 52, 72, 72, 78, 78, 91, 91, 96, 96, 120, 120, 121, 121, 135, 135, 141, 141, 155, 155, 157, 157, 182, 182], "q = (1/2, 1/2, 0)": [53, 55, 64, 69, 82, 84, 94, 94, 100, 101, 120, 120, 123, 123, 132, 132, 139, 140, 141, 142, 163, 163, 183, 184]}, "dispersion_cm-1": {"(ζ, 0, 0)": {"ζ = 0": [0, 0, 0, 55, 66, 68, 77, 88, 93, 94, 112, 118, 118, 123, 124, 139, 143, 146, 159, 167, 171, 172, 177, 195], "ζ = 1/4*": [32, 45, 61, 70, 75, 76, 83, 83, 95, 99, 112, 115, 121, 122, 132, 138, 143, 148, 152, 152, 165, 167, 170, 195], "ζ = 1/2": [52, 56, 64, 68, 83, 83, 93, 95, 99, 103, 120, 120, 123, 123, 130, 133, 139, 140, 141, 142, 161, 165, 182, 185], "ζ = 3/4*": [32, 48, 55, 70, 77, 78, 80, 81, 94, 95, 116, 120, 121, 123, 133, 138, 141, 147, 149, 155, 165, 168, 173, 176], "ζ = 1": [20, 25, 39, 56, 66, 68, 74, 88, 89, 96, 108, 112, 116, 118, 120, 133, 136, 146, 149, 162, 163, 173, 178, 198]}, "(0, ζ, 0)": {"ζ = 0": [0, 0, 0, 55, 66, 68, 77, 88, 93, 94, 112, 118, 118, 120, 126, 132, 139, 143, 146, 159, 167, 171, 172, 198], "ζ = 1/4*": [7, 9, 14, 55, 66, 68, 77, 88, 92, 95, 111, 118, 118, 120, 123, 132, 139, 143, 147, 160, 167, 170, 173, 198], "ζ = 1/2": [14, 17, 27, 56, 67, 67, 75, 88, 91, 96, 110, 118, 118, 118, 118, 133, 139, 144, 148, 161, 165, 171, 175, 198], "ζ = 3/4*": [18, 23, 36, 56, 66, 68, 74, 88, 90, 96, 108, 113, 117, 118, 119, 133, 137, 145, 149, 161, 164, 172, 177, 198], "ζ = 1": [20, 25, 39, 56, 66, 68, 74, 88, 89, 96, 108, 112, 116, 118, 120, 133, 136, 146, 149, 162, 163, 173, 178, 198]}, "(0, 0, ζ)": {"ζ = 0": [0, 0, 0, 55, 66, 68, 79, 88, 93, 110, 112, 118, 118, 120, 124, 132, 139, 143, 159, 167, 171, 172, 177, 184], "ζ = 1/8*": [5, 10, 16, 52, 63, 70, 82, 90, 91, 109, 112, 116, 116, 121, 126, 133, 139, 143, 159, 166, 172, 173, 176, 184], "ζ = 1/4*": [11, 20, 32, 46, 56, 74, 86, 87, 95, 106, 113, 113, 113, 120, 129, 135, 139, 142, 159, 164, 171, 175, 176, 184], "ζ = 3/8*": [19, 30, 35, 48, 49, 73, 83, 90, 100, 104, 109, 109, 115, 119, 132, 137, 138, 141, 160, 162, 171, 174, 179, 183], "ζ = 1/2": [27, 27, 39, 39, 62, 62, 88, 88, 105, 105, 106, 106, 117, 117, 135, 135, 139, 139, 161, 161, 172, 172, 181, 181]}}, "density_of_states": {"bin_width_cm-1": 10, "percent_of_modes": [0, 0, 1, 3, 3, 5, 5, 5, 9, 8, 3, 9, 8, 10, 7, 5, 8, 5, 4, 1]}, "mean_frequency_cm-1": 114, "mean_frequency_by_element_cm-1": {"Sm": 107, "Br": 116}, "debye_temperature_of_the_mean_frequency_K": 219, "widest_gap_cm-1": 0, "zero_point_energy_meV_per_atom": 21.2, "vibrational_free_energy_meV_per_atom": {"50 K": 20, "100 K": 14, "200 K": -13, "298 K": -52, "600 K": -215, "1000 K": -491}, "vibrational_entropy_J_per_K_mol_atoms": {"50 K": 6.7, "100 K": 17.8, "200 K": 32.9, "298 K": 42.5, "600 K": 59.7, "1000 K": 72.3}, "isochoric_heat_capacity_J_per_K_mol_atoms": {"50 K": 11.6, "100 K": 19.7, "200 K": 23.4, "298 K": 24.2, "600 K": 24.8, "1000 K": 24.9}, "isochoric_specific_heat_at_298_K_J_per_g_K": 0.249, "mean_on_site_force_constant_N_per_m": {"Sm": 124, "Br": 71}, "rms_displacement_along_one_axis_at_298_K_Å": {"Sm": 0.11, "Br": 0.119}, "rms_displacement_along_one_axis_at_0_K_Å": {"Sm": 0.038, "Br": 0.047}, "rms_displacement_by_axis_at_298_K_Å": {"Sm": {"a": 0.089, "b": 0.133, "c": 0.103}, "Br": {"a": 0.115, "b": 0.126, "c": 0.115}}}, "structure": {"cell": {"a": 4.03, "b": 12.712, "c": 9.103}, "sites": [["Sm", "4c", 0, 0.2428, 0.25], ["Br", "4c", 0, 0.582, 0.25], ["Br", "8f", 0, 0.1458, 0.5657]], "relaxed_in": "r²SCAN+rVV10", "starting_structure": "a calculated one from the Materials Project"}, "ground_state": {"method": "r²SCAN+rVV10", "program": "our DFT code", "energy_above_hull_meV_per_atom": 0, "magnetic_order_without_4f_moments": "none"}, "notes_on_the_results": {"notes": ["The zone's boundary is listed only where a wave doubles the cell. The softest mode there has 59% of its kinetic energy on Br and 41% on Sm, and moves the atoms mostly along c.", "The spectrum has no gap wider than 6 cm⁻¹."]}, "run_times": {"this_property": ["Our DFT code, r²SCAN+rVV10 single point, 9 runs (8 atoms, 96 k-points): 15 to 29 s each on 4 vCPUs (AMD EPYC), summing to 3.7 min.", "Our DFT code, r²SCAN+rVV10 single point, 64 runs: from 8 s (16 atoms, 48 k-points) to 78 s (32 atoms, 24 k-points) on 16 vCPUs, summing to 40 min.", "Our DFT code, r²SCAN DFPT permittivity and Born charges with their ground state (8 atoms, 40 k-points, 80-point k-mesh for the field's response in a reduced basis, 192-point k-mesh for the sum of the electric susceptibility): 2.4 min on 4 vCPUs (AMD EPYC).", "phonopy, phonon spectrum and thermal properties from given force constants (8 atoms): 3 s on 4 vCPUs (AMD EPYC).", "phonopy, phonon density of states from given force constants (8 atoms): 2 s on 4 vCPUs (AMD EPYC).", "phonopy, phonon dispersion from given force constants (8 atoms): 2 s on 4 vCPUs (AMD EPYC).", "Together these used 11 vCPU-hours."]}}